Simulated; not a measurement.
{"formula": "ScHf2Al6", "space_group": "P6/mmm", "property": "plasma frequency and Fermi velocity", "method": {"name": "r²SCAN", "program": "The DFT code and BoltzTraP2 26.3.1", "known_error": "In our tests on 28 metals, its plasma frequencies missed the measured ones by 13% in the median and were mostly too high, most of all in the magnets Fe and FeSn, at 1.7 and 2.6 times the measured."}, "notes": ["BoltzTraP2 interpolated the bands from 132 irreducible k-points. The sums over the Fermi surface are at 300 K, without spin–orbit coupling. The plasma frequency is Drude's, unscreened. All electrons are taken to have one mean free path λ, which isn't calculated. Correlations that make electrons heavier are left out."], "values": {"plasma_frequency_eV": 4.43, "rms_fermi_velocity_1e5_m_per_s": 6.31, "resistivity_times_mean_free_path_1e-16_ohm_m2": 16.2, "lowest_plasma_frequency_eV": 2.86, "highest_plasma_frequency_eV": 6.53, "resistivity_times_mean_free_path_along_best_axis_1e-16_ohm_m2": 7.88, "resistivity_times_mean_free_path_along_worst_axis_1e-16_ohm_m2": 34.4}, "structure": {"cell": {"a": 7.659, "c": 3.124}, "sites": [["Sc", "1a", 0, 0, 0], ["Hf", "2c", "1/3", "2/3", 0], ["Al", "6k", 0.3336, 0, 0.5]], "relaxed_in": "r²SCAN", "starting_structure": "a calculated one from the Alexandria database"}, "ground_state": {"method": "r²SCAN", "program": "dft", "energy_above_hull_meV_per_atom": 85, "magnetic_order": "none"}, "notes_on_the_results": {"notes": ["The plasma frequency is 2.86 eV in the ab plane and 6.53 along c, with a root mean square of 4.43. On their own k-mesh, these sums have 0.33 states per eV and atom at the Fermi level.", "The resistivity times λ is 34.4 × 10⁻¹⁶ Ω m² in the ab plane and 7.88 along c, with a harmonic mean of 16.2."]}, "run_times": {"this_property": ["r²SCAN single point with band energies, 2 runs (9 atoms, 325 k-points): 11 s (bands at 56 k-points) and 17 s (bands at 132 k-points) on 4 vCPUs (AMD EPYC).", "r²SCAN single point with band energies (9 atoms, 325 k-points, bands at 320 k-points): 8 s on 16 vCPUs (AMD EPYC).", "BoltzTraP2, band interpolation and Boltzmann transport, 2 runs (9 atoms, 8 bands): 6 s (56 irreducible k-points) and 7 s (132 irreducible k-points) on 4 vCPUs (AMD EPYC).", "Together these used 4.9 vCPU-minutes."]}}